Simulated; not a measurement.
{"formula": "EuZnGe", "space_group": "P6_3/mmc", "property": "surface energy and work function", "of": {"face": "(0 0 0 1)", "termination": "half a plane of Eu, with ZnGe at 2.15 Å beneath it as cut"}, "method": {"name": "r²SCAN on a slab", "program": "dft", "known_error": "In our r²SCAN tests on four faces of Fe and Ni, work functions were 0.25 to 1.0 eV too low, and Fe's mean surface energy matched measurement; other magnets' are untested."}, "notes": ["The slab was started in the crystal's magnetic order, and no other was tried at the face.", "The surface stress is rough: in our test on one face of a metal, it went from 0.8 to 1.9 N/m with the mesh and the thickness.", "The moments are sizes, for each element's outermost atoms, however deep those lie. Each is within a sphere whose radius is about 0.4 of its atom's shortest bond, so a change in that bond at the face changes the value by that alone.", "The cut leaves half of one plane on each side, and a face that ends in a whole plane can have very different values.", "The cut breaks 18.9 Eu–Ge (3.27 Å) and 18.9 Eu–Zn (3.27 Å) bonds per nm², for the two new faces together.", "The slab is bare and stoichiometric. A learned potential (PET-OMat) chose its cut and starting positions, from which r²SCAN relaxed it. A reconstruction may have been missed, and no other thickness was tried.", "The remaining notes are on the crystal's structure and ground state.", "r²SCAN puts Eu's filled 4f levels too high, which narrows the gap of a compound of divalent Eu or closes it, and its volume can be 5% too small.", "r²SCAN can choose the wrong magnetic order in a metal."], "structure": {"cell": {"a": 4.279, "c": 8.6}, "sites": [["Eu", "2a", 0, 0, 0], ["Zn", "2c", "1/3", "2/3", 0.25], ["Ge", "2d", "1/3", "2/3", 0.75]], "relaxed_in": "r²SCAN", "starting_structure": "a calculated one from the Materials Project", "slab": {"atoms": 24, "thickness_A": 17.2, "surface_cell": {"a": 4.28, "b": 7.41, "gamma": 90.0}}}, "values": {"surface_energy_J_per_m2": 1.07, "work_function_eV": 1.97, "tensile_surface_stress_averaged_over_directions_N_per_m": -0.4, "outer_atoms_move_out_from_slab_middle_A": {"Eu": -0.31}, "moment_within_spheres_of_topmost_atoms_μB": {"Eu": 6.91}, "their_moment_within_spheres_in_the_crystal_μB": {"Eu": 6.82}}, "ground_state": {"method": "r²SCAN", "program": "dft", "energy_above_hull_meV_per_atom": 0, "magnetic_order": "ferromagnetic"}, "notes_on_the_results": {"notes": ["Another cut of this face gives 1.14 J/m², as the mean of its two sides."]}, "run_times": {"this_property": ["The learned potential PET-OMat, first guess at the structure, which DFT may not use (6 atoms): 13 s on 4 vCPUs (AMD EPYC).", "The learned potential PET-OMat, screening and relaxations of candidate slabs, 3 runs (at most 96 atoms): from 20 s (1 face) to 3.3 min (13 faces) on 16 vCPUs (AMD EPYC), summing to 4.3 min.", "r²SCAN relaxation in a fixed cell, 5 runs (spin-polarised, cell with vacuum): from 15 s (12 atoms, 81 k-points, 5 steps) to 3.1 min (24 atoms, 36 k-points, 5 steps) on 16 vCPUs, summing to 6.1 min.", "r²SCAN single point (24 atoms, 65 k-points, spin-polarised, cell with vacuum): 5 s on one H100 GPU.", "r²SCAN single point, 2 runs (6 atoms, spin-polarised): 30 s (1,352 k-points) and 7.7 min (1,560 k-points) on 4 vCPUs (Intel Xeon).", "r²SCAN single point, 6 runs (spin-polarised): from 38 s (12 atoms, 169 k-points, cell with vacuum) to 3.5 min (24 atoms, 104 k-points, cell with vacuum) on 16 vCPUs, summing to 8.3 min.", "Together these used 5.6 vCPU-hours and 5 s of an H100.", "These runs were for 5 cuts of its faces together."]}}